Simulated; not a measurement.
{"material": "amorphous SiO₂/largely crystalline HfO₂ with an oxide layer of 50% Mo and 50% Pr", "family": "dipole layers between amorphous silica and largely crystalline hafnia", "design": {"dopant": "Pr", "codopant": "Mo", "share": 50}, "added_cations_1e14_per_cm2": {"Mo": 3.63, "Pr": 3.63}, "method": "Learned potentials made this structure. NEP89 quenched the two films, and PET-MAD relaxed them, and then, with every mass set to 25 u, melted the middle of the stack at 5000 K, held it at 3200 K for 4.5 ps, cooled it to 1400 K in 9 ps and then to 100 K, and relaxed it. r²SCAN in our DFT code at 500 eV (PAW, Γ point, dipole correction) then relaxed it for up to 12 steps, towards 0.12 eV/Å. Atoms tagged 0 stayed where the potentials put them, and those tagged 2 moved as one body. The undoped stacks' and crystalline oxides' values were calculated beforehand in our DFT code, with the same PAW files. A threshold shift is the vacuum step of a blank, which is the same stack with a layer of HfO₂, less this stack's. The learned potential is poor for open 4f shells, so it melted La in place of Pr, and only the DFT relaxation tells the two apart. There Pr is trivalent, with its 4f electrons held in the core, so their levels are left out of the gap.", "check_against_measurements": "This method missed its check: for six elements, differences between mean shifts were 0.32 V off, where 0.25 was allowed and predicting no change gives 0.44. That supports a large change's direction, and not its size. The other quantities are unchecked. No measured shift was compared for Mo. No measured shift was compared for Pr.", "limits": "There is no silicon channel, gate metal or fixed charge, and the layer was put at the interface by hand. The potentials have no explicit long-range electrostatics. PET-MAD's energies favour large dipoles more than r²SCAN's do, so it probably exaggerates differences between layers. The slab's free faces can set its gap. The melt's height is fixed by an assumed volume for each oxide, which the added thickness mostly repeats.", "note": "This is one small glass. Its step scatters from glass to glass by 0.6 to 1.2 V, depending on the layer, so only the mean of many is a prediction. A state's shares are as our DFT code divides it among the atoms, and another division would give other shares.", "caution": "Some of these results are doubtful; see the notes after them.", "zero_of_the_shifts": "The blank only adds HfO₂ to HfO₂, which should shift nothing, yet its vacuum step lies 0.26 ± 0.05 V from that of the stack with no layer, for an unknown cause. So the zero of these shifts is unsure by about that much, and those from the blank were mostly more negative than the measured ones.", "threshold_shift_of_all_cells_V": {"mean": -0.447, "standard_error": 0.077, "cells": 127, "mean_from_the_stack_with_no_layer": -0.185}, "r2SCAN": {"vacuum_step_hafnia_less_silica_eV": -2.21, "slab_gap_eV": 2.382, "highest_filled_state_shares": {"Si": 0.02, "O": 0.96, "Hf": 0.01, "Mo": 0.0, "Pr": 0.01}, "lowest_empty_state_shares": {"Si": 0.0, "O": 0.38, "Hf": 0.05, "Mo": 0.56, "Pr": 0.01}, "threshold_shift_V": 0.293, "largest_force_left_eV_per_angstrom": 0.072, "dopants": {"Mo": {"effective_coordination_number": 4.21, "oxygen_bond_angstrom": 1.8, "share_of_its_oxygens_on_Si": 0.06, "share_of_its_oxygens_on_Hf": 0.56}, "Pr": {"effective_coordination_number": 5.47, "oxygen_bond_angstrom": 2.408, "share_of_its_oxygens_on_Si": 0.25, "share_of_its_oxygens_on_Hf": 0.58}}, "Si_O_Si_bridges": 42, "oxygens_on_one_Si": 12, "O_O_bonds": 0}, "structure_from_the_learned_potentials": {"cell_angstrom": [10.5, 10.5, 30.0], "elements": "Si Si O O Si O Si O O O O O Si O O O Si O O O O Si O O Si O O O O O Si O O O O O O Si O O Si O O O Si O O O O O O Si O Si O O O Si O Si Si O Si Si Si Si Si O Si O Si O O O O Hf O Hf O O Hf O O Hf Hf Hf O Hf Hf O Hf O O O O O O O O Hf Hf O O O Hf Hf O Hf O O O O O Hf O O Hf Hf O O O Hf O O O O O Hf O O O Hf Hf O O O O Hf Hf Hf O O O O Mo O O Pr O O Pr O O Mo O O O Pr O Mo O O O O O Mo O O O Pr", "tags": "11101100101010010100111100111001100011101110011100100000011110100000011022212222111112112111122221212221221222112112221111211121112221221121212111111111111111111111111111", "positions_angstrom": [[0.139, 8.855, 10.565], [9.938, 4.666, 11.478], [9.779, 7.552, 10.026], [8.092, 8.083, 7.797], [0.206, 2.872, 9.124], [0.721, 8.957, 12.143], [3.524, 4.917, 7.823], [3.116, 3.634, 6.878], [1.026, 9.737, 14.706], [4.098, 6.416, 5.331], [3.86, 2.753, 11.412], [0.769, 2.7, 5.902], [1.668, 9.871, 13.246], [2.774, 8.664, 6.301], [2.64, 6.227, 7.464], [7.745, 1.439, 9.622], [5.498, 5.743, 5.963], [0.17, 4.192, 10.067], [1.29, 6.825, 5.375], [4.812, 10.078, 5.895], [4.091, 8.252, 10.195], [4.679, 3.388, 10.12], [0.386, 5.777, 12.11], [4.721, 0.774, 12.931], [6.309, 0.128, 6.089], [5.06, 5.32, 7.47], [5.615, 8.413, 12.431], [4.011, 6.342, 11.982], [3.609, 4.368, 9.352], [6.863, 2.955, 7.532], [2.055, 2.389, 6.858], [5.169, 2.082, 9.271], [3.383, 0.234, 10.711], [10.346, 6.828, 7.716], [1.585, 2.335, 8.416], [8.13, 5.674, 8.81], [4.693, 2.723, 18.338], [8.948, 0.934, 10.548], [8.463, 1.22, 12.054], [6.619, 6.899, 5.907], [8.993, 2.219, 13.213], [10.287, 1.718, 10.148], [6.309, 6.755, 10.508], [3.594, 10.123, 8.33], [2.75, 7.057, 6.07], [8.385, 5.1, 11.245], [6.099, 4.2, 10.303], [9.425, 9.914, 10.408], [6.418, 1.572, 5.33], [9.166, 7.465, 5.475], [9.78, 3.494, 17.498], [3.431, 10.082, 6.724], [10.021, 4.987, 5.965], [7.791, 7.989, 6.19], [2.642, 0.963, 6.36], [6.151, 4.342, 5.356], [6.517, 0.387, 7.674], [5.012, 7.403, 11.294], [1.533, 9.064, 9.718], [3.139, 9.485, 9.745], [3.518, 1.23, 11.954], [9.66, 3.036, 7.885], [7.188, 5.423, 10.202], [9.029, 7.041, 8.637], [10.364, 6.546, 6.105], [6.956, 3.012, 5.899], [6.589, 1.735, 8.56], [8.534, 3.008, 5.503], [9.867, 3.431, 6.31], [9.802, 3.445, 12.574], [4.883, 6.278, 17.753], [7.341, 9.453, 5.637], [5.891, 7.378, 24.664], [8.283, 9.127, 22.657], [3.083, 0.377, 24.611], [4.238, 3.655, 16.712], [5.562, 2.128, 22.853], [9.7, 0.374, 23.142], [5.89, 0.378, 24.664], [3.034, 9.128, 22.654], [7.889, 4.547, 17.79], [1.259, 5.878, 15.312], [6.798, 8.577, 20.093], [1.853, 2.081, 20.745], [8.716, 2.234, 20.545], [7.035, 9.127, 24.241], [6.202, 8.036, 15.316], [5.912, 9.407, 16.922], [4.449, 7.377, 23.137], [9.314, 0.358, 21.05], [8.348, 9.706, 19.567], [6.505, 0.198, 15.144], [6.432, 3.637, 16.543], [5.562, 5.627, 22.852], [3.033, 2.128, 22.655], [0.641, 0.374, 24.667], [3.033, 5.63, 22.655], [7.245, 0.974, 19.754], [8.331, 3.878, 24.616], [5.522, 2.202, 19.961], [1.787, 5.624, 24.242], [5.89, 3.878, 24.666], [0.312, 9.126, 22.854], [7.82, 9.603, 17.593], [7.036, 5.626, 24.242], [1.786, 2.125, 24.242], [2.282, 1.721, 18.84], [7.036, 2.126, 24.242], [0.641, 3.875, 24.67], [3.082, 3.877, 24.61], [4.56, 7.207, 20.949], [4.992, 7.881, 17.98], [8.283, 2.128, 22.658], [0.032, 5.641, 20.243], [1.664, 4.212, 20.554], [3.083, 7.378, 24.613], [9.699, 7.375, 23.142], [4.45, 3.878, 23.138], [8.78, 5.694, 19.161], [7.955, 1.697, 16.544], [6.297, 5.716, 18.368], [3.202, 5.557, 20.528], [0.311, 5.625, 22.855], [4.966, 10.385, 18.398], [10.318, 9.269, 19.144], [9.542, 4.019, 21.118], [0.31, 2.126, 22.857], [4.94, 9.577, 13.868], [4.485, 3.792, 20.972], [1.434, 0.298, 21.218], [0.643, 7.375, 24.667], [1.788, 9.124, 24.241], [9.699, 3.875, 23.143], [10.136, 7.855, 16.643], [8.332, 7.378, 24.617], [8.332, 0.376, 24.615], [4.615, 0.536, 20.957], [4.716, 9.188, 20.042], [4.45, 0.379, 23.139], [1.035, 8.922, 20.623], [5.561, 9.128, 22.851], [3.73, 5.542, 18.631], [8.283, 5.629, 22.657], [7.228, 3.445, 19.653], [7.524, 6.822, 14.824], [2.092, 0.895, 12.76], [4.204, 9.742, 15.804], [7.064, 6.322, 20.632], [3.051, 8.965, 13.307], [8.767, 7.886, 14.219], [9.381, 10.031, 15.542], [9.707, 7.368, 21.04], [0.499, 1.038, 16.937], [0.786, 2.538, 17.766], [8.169, 5.786, 16.198], [2.351, 7.751, 17.069], [4.597, 5.608, 16.302], [2.115, 6.604, 13.102], [6.955, 5.805, 13.612], [0.948, 6.734, 16.823], [4.785, 2.272, 15.404], [2.777, 9.14, 19.547], [0.746, 5.673, 18.282], [2.122, 3.371, 16.859], [7.512, 2.729, 13.937], [6.7, 2.087, 15.42], [0.034, 2.237, 19.575], [1.683, 6.903, 20.569], [9.713, 1.392, 14.339], [2.576, 10.069, 17.361]]}, "structure_after_r2SCAN": {"cell_angstrom": [10.5, 10.5, 30.0], "elements": "Si Si O O Si O Si O O O O O Si O O O Si O O O O Si O O Si O O O O O Si O O O O O O Si O O Si O O O Si O O O O O O Si O Si O O O Si O Si Si O Si Si Si Si Si O Si O Si O O O O Hf O Hf O O Hf O O Hf Hf Hf O Hf Hf O Hf O O O O O O O O Hf Hf O O O Hf Hf O Hf O O O O O Hf O O Hf Hf O O O Hf O O O O O Hf O O O Hf Hf O O O O Hf Hf Hf O O O O Mo O O Pr O O Pr O O Mo O O O Pr O Mo O O O O O Mo O O O Pr", "tags": "11101100101010010100111100111001100011101110011100100000011110100000011022212222111112112111122221212221221222112112221111211121112221221121212111111111111111111111111111", "positions_angstrom": [[0.131, 8.867, 10.558], [9.971, 4.719, 11.419], [9.762, 7.572, 10.024], [8.092, 8.083, 7.797], [0.214, 2.891, 9.112], [0.736, 9.014, 12.143], [3.524, 4.917, 7.823], [3.116, 3.634, 6.878], [1.093, 9.837, 14.71], [4.098, 6.416, 5.331], [3.825, 2.792, 11.369], [0.769, 2.7, 5.902], [1.688, 9.948, 13.226], [2.774, 8.664, 6.301], [2.64, 6.227, 7.464], [7.737, 1.452, 9.636], [5.498, 5.743, 5.963], [0.202, 4.233, 10.017], [1.29, 6.825, 5.375], [4.812, 10.078, 5.895], [4.091, 8.257, 10.17], [4.678, 3.412, 10.099], [0.363, 5.882, 12.024], [4.746, 0.85, 12.834], [6.309, 0.128, 6.089], [5.06, 5.32, 7.47], [5.663, 8.48, 12.327], [4.096, 6.352, 11.961], [3.599, 4.393, 9.353], [6.863, 2.955, 7.532], [2.055, 2.389, 6.858], [5.167, 2.096, 9.264], [3.333, 0.238, 10.701], [10.346, 6.828, 7.716], [1.585, 2.335, 8.416], [8.13, 5.674, 8.81], [4.713, 2.943, 18.13], [8.96, 0.957, 10.537], [8.524, 1.248, 12.057], [6.619, 6.899, 5.907], [9.046, 2.31, 13.162], [10.292, 1.749, 10.146], [6.339, 6.777, 10.451], [3.594, 10.123, 8.33], [2.75, 7.057, 6.07], [8.393, 5.07, 11.214], [6.091, 4.215, 10.304], [9.435, 9.937, 10.398], [6.418, 1.572, 5.33], [9.166, 7.465, 5.475], [9.794, 3.669, 17.207], [3.431, 10.082, 6.724], [10.021, 4.987, 5.965], [7.791, 7.989, 6.19], [2.642, 0.963, 6.36], [6.151, 4.342, 5.356], [6.517, 0.387, 7.674], [5.054, 7.423, 11.239], [1.531, 9.038, 9.717], [3.13, 9.484, 9.733], [3.5, 1.277, 11.9], [9.66, 3.036, 7.885], [7.194, 5.422, 10.184], [9.029, 7.041, 8.637], [10.364, 6.546, 6.105], [6.956, 3.012, 5.899], [6.589, 1.735, 8.56], [8.534, 3.008, 5.503], [9.867, 3.431, 6.31], [9.895, 3.497, 12.514], [4.918, 6.486, 17.51], [7.341, 9.453, 5.637], [5.926, 7.612, 24.401], [8.318, 9.361, 22.394], [3.118, 0.612, 24.349], [4.276, 3.865, 16.498], [5.596, 2.362, 22.59], [9.735, 0.608, 22.879], [5.925, 0.612, 24.402], [3.068, 9.363, 22.392], [7.925, 4.734, 17.532], [1.394, 6.063, 15.112], [6.82, 8.741, 19.878], [1.857, 2.301, 20.483], [8.748, 2.442, 20.286], [7.069, 9.361, 23.979], [6.195, 8.15, 15.203], [5.948, 9.613, 16.748], [4.484, 7.612, 22.875], [9.394, 0.588, 20.806], [8.39, 9.868, 19.401], [6.586, 0.302, 14.975], [6.449, 3.863, 16.292], [5.596, 5.861, 22.589], [3.068, 2.363, 22.392], [0.676, 0.609, 24.405], [3.068, 5.865, 22.392], [7.285, 1.136, 19.57], [8.366, 4.113, 24.353], [5.56, 2.402, 19.731], [1.821, 5.859, 23.98], [5.925, 4.113, 24.403], [0.346, 9.36, 22.592], [7.872, 9.747, 17.437], [7.07, 5.861, 23.98], [1.821, 2.36, 23.98], [2.304, 1.937, 18.594], [7.07, 2.361, 23.98], [0.676, 4.11, 24.408], [3.116, 4.112, 24.348], [4.586, 7.406, 20.699], [5.017, 8.081, 17.795], [8.317, 2.363, 22.395], [0.041, 5.86, 20.0], [1.692, 4.436, 20.349], [3.117, 7.612, 24.351], [9.733, 7.61, 22.88], [4.484, 4.113, 22.875], [8.803, 5.879, 18.921], [7.859, 1.836, 16.517], [6.332, 5.921, 18.125], [3.21, 5.775, 20.266], [0.345, 5.86, 22.593], [5.002, 10.607, 18.189], [10.385, 9.534, 18.881], [9.569, 4.231, 20.864], [0.345, 2.36, 22.595], [4.986, 9.657, 13.735], [4.552, 4.046, 20.723], [1.503, 0.521, 21.004], [0.677, 7.61, 24.404], [1.822, 9.358, 23.979], [9.733, 4.109, 22.88], [10.176, 7.97, 16.454], [8.366, 7.612, 24.354], [8.367, 0.61, 24.352], [4.643, 0.752, 20.719], [4.74, 9.392, 19.806], [4.485, 0.613, 22.877], [1.076, 9.165, 20.365], [5.596, 9.363, 22.589], [3.768, 5.72, 18.372], [8.317, 5.864, 22.395], [7.26, 3.626, 19.395], [7.556, 7.035, 14.629], [2.1, 0.973, 12.754], [4.241, 9.905, 15.643], [7.044, 6.483, 20.368], [3.074, 9.042, 13.229], [8.746, 8.2, 14.08], [9.374, 10.155, 15.475], [9.711, 7.626, 20.765], [0.531, 1.194, 16.738], [0.811, 2.731, 17.499], [8.233, 5.972, 15.957], [2.384, 7.947, 16.934], [4.636, 5.822, 16.058], [2.14, 6.757, 12.944], [7.036, 6.057, 13.37], [1.024, 6.901, 16.626], [4.82, 2.374, 15.281], [2.808, 9.37, 19.31], [0.8, 5.807, 18.064], [2.162, 3.532, 16.585], [7.555, 2.863, 13.809], [6.709, 2.224, 15.279], [0.06, 2.467, 19.312], [1.702, 7.13, 20.307], [9.75, 1.54, 14.332], [2.573, 10.282, 17.124]]}, "notes_on_the_results": {"known_limit": "Where our DFT code holds a lanthanide's 4f shell in the core, it uses pslibrary's PAW files with an added f projector. That projector was set by agreement with VASP, so a repeat in VASP isn't wholly independent. "}, "run_times": ["melt and quench of 2 cells with the learned potential PET-MAD, 64 runs (170 atoms): 4,188 to 8,327 s each on 4 vCPUs (AMD EPYC).", "r²SCAN relaxation in our DFT code, 128 runs (170 atoms): 178 to 1,289 s each on 16 vCPUs (AMD EPYC, Intel Xeon).", "HSE06 single point in our DFT code, 4 runs (170 atoms): 519 to 1,327 s each on 16 vCPUs (AMD EPYC, Intel Xeon)."]}